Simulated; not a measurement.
{"formula": "Pd4Cu", "space_group": "I4/mmm", "property": "Bader charges", "method": {"name": "r²SCAN, with Bader's analysis of the density", "program": "our DFT code", "known_error": "In our tests on over 100 crystals, our DFT code's and VASP's mean charges of an element differed by 0.01 e in the median, and by about 0.3 e at most, in perchlorates, where our DFT code's match a calculation with all the electrons."}, "notes": ["Sites are numbered by element in the order of the structure's list, and are given only where an element's atoms differ by 0.05 e or more.", "A Bader charge is not an oxidation state: in a salt it's usually smaller, and in an alloy it also counts how the atoms share the space.", "Our own script averages the atoms' charges, and gives any maximum of the density on a bond between two like atoms of a non-metal or metalloid to those atoms.", "Electrons between the atoms, as in an electride, count as an atom's unless the density has a maximum there."], "caution": "The crystal's structure or ground state is in some doubt; see the notes after the results.", "values": {"mean_charges_e": {"Pd": -0.07, "Cu": 0.26}, "charges_of_unlike_sites_e": {"Pd1": 0.0, "Pd2": -0.13}, "mean_basin_volumes_Å3": {"Pd": 15.1, "Cu": 10.9}}, "structure": {"cell": {"a": 2.758, "c": 18.775}, "sites": [["Pd", "4e", 0, 0, 0.1978], ["Pd", "4e", 0, 0, 0.4077], ["Cu", "2a", 0, 0, 0]], "relaxed_in": "r²SCAN", "starting_structure": "a calculated one from the Alexandria database"}, "ground_state": {"method": "r²SCAN", "program": "our DFT code", "energy_above_hull_meV_per_atom": 4, "magnetic_order": "ferromagnetic", "kind_of_order_is_decided_in_this_method": false}, "notes_on_the_results": {"notes": ["The remaining notes are on the crystal's structure and ground state.", "The magnetic order is undecided, since the lowest states are too close to rank with confidence. DFT often gives a metal weak moments that the real one lacks, so this one's may not be real."]}, "run_times": {"this_property": ["Our DFT code, r²SCAN single point with Bader charges (5 atoms, 1,600 k-points, spin-polarised): 42 s on 4 vCPUs (AMD EPYC)."]}}